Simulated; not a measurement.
{"material": "amorphous Si₆₀La₂₆Al₁₄ oxide", "nominal_atomic_percent": {"Al": 5.0, "La": 9.29, "O": 64.29, "Si": 21.43}, "how_its_cells_were_made": "The learned potential PET-MAD-S 1.6 cooled 6 melts of about 98 atoms (starting temperature 3900 to 4300 K) at 85 to 95 K/ps, with its pressure corrected to DFT's, to 45% of their starting temperature, and then to 300 K in a few ps. VASP, in r²SCAN+rVV10 without spin, then relaxed each glass's atoms and volume at 0 K. Springs kept the hot anions from pairing. So fast a quench leaves more disorder than a real glass has, and the composition may really crystallise or unmix.", "cell": "Number 2 of 6. One cell's values scatter about the glass's.", "atoms_in_the_cell": {"Al": 5, "La": 9, "O": 63, "Si": 21}, "structure": {"method": "A learned potential's quench, last relaxed in r²SCAN+rVV10 by our DFT code.", "cubic_cell_side_angstrom": 11.239, "positions_angstrom": {"Al": [[4.87, 6.5, 10.43], [9.11, 4.93, 10.53], [10.61, 1.42, 8.07], [3.73, 10.12, 7.56], [4.53, 9.18, 0.5]], "La": [[7.62, 8.26, 10.0], [3.22, 9.96, 3.55], [7.08, 10.35, 2.78], [8.52, 7.12, 6.04], [4.8, 2.2, 4.81], [1.41, 7.46, 5.92], [8.24, 1.18, 10.32], [10.34, 9.43, 0.75], [4.84, 6.31, 5.61]], "O": [[4.54, 10.28, 10.34], [2.59, 8.91, 7.98], [5.77, 3.83, 8.33], [0.86, 7.76, 2.36], [5.57, 7.87, 0.04], [10.12, 5.81, 6.91], [3.03, 0.96, 2.57], [8.16, 4.86, 9.09], [5.32, 9.58, 7.23], [9.86, 9.55, 5.86], [10.73, 5.45, 10.2], [1.42, 2.1, 0.55], [0.7, 10.82, 0.01], [9.44, 0.11, 7.83], [9.84, 6.32, 2.14], [3.31, 0.45, 8.59], [5.5, 1.68, 6.81], [3.77, 1.44, 11.24], [7.75, 2.09, 8.34], [10.42, 3.04, 7.48], [2.7, 2.45, 6.72], [8.13, 8.29, 1.68], [8.3, 8.85, 7.72], [9.81, 10.06, 3.16], [0.94, 9.59, 4.59], [3.51, 4.4, 5.32], [3.32, 3.42, 1.76], [6.92, 5.74, 6.87], [6.39, 3.57, 1.96], [5.1, 9.93, 1.96], [0.99, 7.06, 8.63], [11.02, 3.54, 2.4], [9.21, 3.48, 0.29], [3.22, 7.85, 4.8], [6.06, 4.35, 4.48], [5.29, 10.49, 4.65], [1.41, 3.12, 4.48], [7.18, 1.08, 1.19], [8.69, 2.62, 2.74], [6.55, 1.42, 3.61], [10.75, 1.53, 9.83], [1.09, 4.66, 6.54], [8.47, 10.21, 10.89], [7.51, 10.63, 6.01], [4.56, 5.03, 0.02], [2.99, 8.61, 1.22], [3.34, 7.18, 9.97], [6.01, 6.36, 9.14], [10.43, 7.7, 4.31], [3.18, 6.53, 7.33], [6.54, 8.26, 5.24], [0.62, 5.59, 3.78], [7.35, 5.96, 2.82], [2.46, 5.92, 1.38], [3.04, 11.11, 6.23], [4.74, 5.52, 2.59], [9.97, 7.97, 9.98], [8.14, 6.12, 0.21], [5.63, 1.34, 9.45], [10.25, 3.99, 5.02], [10.27, 1.29, 1.08], [0.88, 7.56, 11.15], [0.85, 0.75, 7.51]], "Si": [[0.16, 3.98, 3.89], [0.28, 1.11, 11.21], [4.3, 0.59, 9.99], [11.03, 6.79, 3.09], [6.18, 4.83, 2.97], [3.77, 4.93, 1.39], [6.12, 9.74, 5.82], [2.18, 3.71, 5.82], [7.17, 2.19, 2.35], [6.19, 2.25, 8.13], [2.62, 7.39, 8.58], [10.6, 9.45, 4.39], [10.67, 4.34, 6.61], [2.37, 0.96, 7.23], [1.93, 7.41, 1.12], [2.88, 1.92, 1.29], [9.82, 2.78, 1.62], [8.79, 10.19, 6.95], [11.21, 6.94, 9.92], [6.76, 5.13, 8.37], [8.28, 6.7, 1.71]]}}, "density": {"method": "The volume that VASP's r²SCAN+rVV10 gave after the learned potential's quench.", "known_error": "It was 4% from the measured density (root mean square) in 45 oxide glasses and dense films.", "g_per_cm3": 3.49}, "thermal_conductivity": {"method": "Calculated by the harmonic theory of Allen and Feldman, in r²SCAN+rVV10 without spin, by our plane-wave PAW DFT code. That relaxed the cell's atoms again at its volume, to 0.003 eV/Å, and found its force constants by perturbation theory, at 500 eV and Γ. They were interpolated to 4×4×4 wavevectors, with the long-ranged forces of the Born charges. A mode's diffusivity sums its couplings to the others by the heat flux, and we gave that sum's delta function a Gaussian's standard deviation of 1.3 meV, which is four spacings of the lower half of the modes. The modes have Bose–Einstein statistics, and the structure is frozen at every temperature. Anharmonicity, the long free paths of sound waves, any electrons' heat and a film's interfaces are left out.", "known_error": "It usually reads low, and it failed its check on films. For about 55 bulk oxide glasses at room temperature, it gave a median 0.8 of the measured value, and 0.65 to 1.1 for eight in ten. About a quarter of those were measured as diffusivities, which we multiplied by our own heat capacities. For 19 oxide and nitride films the median was 0.8 too, but that range was 0.5 to 1.6, and it predicted the changes between one laboratory's films no better than assuming none. In–Zn and In–Ga–Zn oxides read 0.45 to 0.75, and no oxide of Hf or Zr could be checked. Other temperatures are nearly unchecked, and the cold values can be much lower still, as Si₃N₄'s was at 100 K.", "at_300_k_w_per_m_k": 0.734, "along_x_y_and_z_at_300_k_w_per_m_k": [0.836, 0.719, 0.648], "by_temperature_w_per_m_k": {"100 K": 0.385, "150 K": 0.519, "200 K": 0.614, "250 K": 0.683, "300 K": 0.734, "400 K": 0.804, "500 K": 0.846, "600 K": 0.874}}, "dielectric_response": {"method": "Perturbation theory in r²SCAN+rVV10 by our DFT code, on a shifted 2×2×2 mesh, with the ions' part from the harmonic modes at Γ. One soft mode can dominate that part in a cell.", "known_error": "These weren't themselves checked against measurements. In 356 oxide cells both constants were a median 2% above those of a method in VASP, whose static constant erred by about 25% against measured oxides. That one was 1.6 to 1.8 times too high for five of nine films with much La or Zr, and only 0.4 to 0.6 of the four highest measured constants, those of Nb₂O₅, SrTa₂O₆, LaLuO₃ and a bismuth borate.", "electronic_dielectric_constant": 2.73, "static_dielectric_constant": 8.96, "mean_born_charges_e": {"Al": 2.76, "La": 3.84, "O": -1.84, "Si": 3.23}}, "run_times": ["r²SCAN+rVV10 relaxation, perturbation theory with a field and Allen–Feldman sums in our DFT code (98 atoms): 537 s on 16 vCPUs (AMD EPYC)."]}